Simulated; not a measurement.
{"formula": "Cs2PdC2", "space_group": "P-3m1", "property": "effective masses", "method": {"name": "r²SCAN without spin–orbit coupling or phonons, as the bare bands' conductivity masses, averaged over each edge's carriers at 300 K", "program": "The DFT code and BoltzTraP2 26.3.1", "known_error": "In our tests against HSE06 with spin–orbit coupling, r²SCAN's mean masses were 8% off for the electrons of 12 semiconductors and 13% off for the holes of nine, which were mostly too light."}, "notes": ["A carrier's mass is the harmonic mean over directions.", "The distance to the next band is the least at one k-point, among the states within 0.1 eV of the edge.", "The remaining notes are on the crystal's structure and ground state.", "In an intermetallic compound, boride, carbide or silicide of a transition metal, the gap in r²SCAN can be too wide as well as too narrow."], "structure": {"cell": {"a": 5.678, "c": 5.279}, "sites": [["Cs", "2d", "1/3", "2/3", 0.2758], ["Pd", "1a", 0, 0, 0], ["C", "2c", 0, 0, 0.3804]], "relaxed_in": "r²SCAN", "starting_structure": "a measured one from the Crystallography Open Database"}, "values": {"electron_mass_mₑ": 0.55, "electron_masses_by_direction_mₑ": {"in the ab plane": 1.2, "along c": 0.26}, "electron_density_of_states_mass_mₑ": 1.2, "effective_density_of_conduction_states_at_300_K_per_cm3": 3.4e+19, "conduction_bottom_at": "A", "distance_to_the_next_conduction_band_eV": 0.0, "hole_mass_mₑ": 0.76, "hole_masses_by_direction_mₑ": {"in the ab plane": 19, "along c": 0.26}, "hole_density_of_states_mass_mₑ": 5.6, "effective_density_of_valence_states_at_300_K_per_cm3": 3.4e+20, "valence_top_at": "L", "distance_to_the_next_valence_band_eV": 0.0}, "ground_state": {"method": "r²SCAN", "program": "dft", "energy_above_hull_meV_per_atom": 0, "magnetic_order": "none"}, "notes_on_the_results": {"notes": ["Two bands meet at the conduction bottom."]}, "run_times": {"this_property": ["r²SCAN single point with band energies, 6 runs (5 atoms, 80 k-points): from 7 s (bands at 62 k-points) to 12 s (bands at 320 k-points) on 4 vCPUs (AMD EPYC), summing to 60 s.", "BoltzTraP2, band interpolation and Boltzmann transport (5 atoms, 4 bands, 707 irreducible k-points): 34 s on 4 vCPUs (Intel Xeon).", "Together these used 6.3 vCPU-minutes."]}}